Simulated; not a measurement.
{"formula": "PtAsP", "space_group": "P2_13", "property": "Bader charges", "method": {"name": "r²SCAN, with Bader's analysis of the density", "program": "our DFT code", "known_error": "In our tests on over 100 crystals, our DFT code's and VASP's mean charges of an element differed by 0.01 e in the median, and by about 0.3 e at most, in perchlorates, where our DFT code's match a calculation with all the electrons."}, "notes": ["A Bader charge is not an oxidation state: in a salt it's usually smaller, and in an alloy it also counts how the atoms share the space.", "Our own script averages the atoms' charges, and gives any maximum of the density on a bond between two like atoms of a non-metal or metalloid to those atoms.", "The values leave out spin–orbit coupling."], "structure": {"cell": {"a": 5.866}, "sites": [["Pt", "4a", 0.2591, 0.2591, 0.2591], ["As", "4a", 0.636, 0.636, 0.636], ["P", "4a", 0.8628, 0.8628, 0.8628]], "relaxed_in": "r²SCAN", "starting_structure": "a calculated one from the Materials Project"}, "values": {"mean_charges_e": {"Pt": -0.26, "As": 0.23, "P": 0.03}, "mean_basin_volumes_Å3": {"Pt": 18.3, "As": 16.7, "P": 15.5}}, "ground_state": {"method": "r²SCAN", "program": "our DFT code", "energy_above_hull_meV_per_atom": 17, "magnetic_order": "none"}, "notes_on_the_results": {"notes": ["The remaining notes are on the crystal's structure and ground state.", "At its size, the gap in r²SCAN is typically 20 to 40% too narrow, by our tests, and can be under half the real one."]}, "run_times": {"this_property": ["Our DFT code, r²SCAN single point with Bader charges (12 atoms, 250 k-points): 24 s on 4 vCPUs (AMD EPYC)."]}}